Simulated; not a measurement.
{"conductor": "Rh (fcc)", "boundary": "Σ5 (210)[001] symmetric tilt boundary", "disorientation_deg": 36.9, "guest": "Ti", "series": ["The resistance that guests add to the Σ5 (210)[001] symmetric tilt boundary of Rh (fcc)", "The resistance that Ti adds to conductors' grain boundaries"], "method": "Landauer transmission at zero bias between two semi-infinite perfect crystals, from plane-wave PAW DFT in our DFT code, in r²SCAN, PBEsol and LAK (the meta-GGA of Lebeda, Aschebrock and Kümmel), all on one structure. The junction's potential comes from a slab of 59 atoms, with about 15 Å or more of each crystal, k-points that span 38 Å or more, a Gaussian smearing of 0.1 eV and no search for lower electronic states. Each crystal's potential comes from a bulk run of its own. The plane waves fade out smoothly around 450 eV in r²SCAN, 360 eV in PBEsol and 570 eV in LAK. The conductance per area, G, is averaged over the electrons' energies at 300 K, with the atoms at rest, and is summed over 720 inequivalent k-points in r²SCAN, which the program refined. With G₁ and G₂ the perfect crystals' ballistic conductances, the specific resistance is 1/G − (1/G₁ + 1/G₂)/2, a formula that takes the arriving electrons' directions to be randomised. 1 fΩ m² is 10⁻¹⁵ Ω m². Those sizes and methods are of the cell with 6.19 guests per nm². The clean boundary has the same cutoffs, in its own repeat.", "structure_found_by": "The clean boundary is flat, ordered and at 0 K. 1,798 trials on interatomic potentials, ranked by the learned potential PET-MAD, proposed its forms. r²SCAN relaxed the best in a periodic bicrystal, whose boundaries are about 13 Å apart, and this is the lowest that ended soundly, or the simplest that ties with it. It was then set between two perfect crystals at r²SCAN's lattice, which were held at the offset of that bicrystal's grains, and r²SCAN relaxed the 20 Å between them again, in a slab with about 7 Å or more of each. At 1.24 guests per nm², a learned potential proposed the guest's sites, r²SCAN relaxed 9 of them, and the lowest sound one was taken. Each denser cell starts from that site in a smaller repeat, with no new search, so it needn't be the lowest form at its coverage, and whether it would form wasn't calculated. Every cell was relaxed as a bicrystal with guests at one of its two boundaries, whose grains could part and slide, and then between perfect crystals as the clean one was. The guests are an ordered array, and not a random one. The dilute guest had no moment over 0.1 μB, so no cell has spin.", "tests": "On 15 ordered grain boundaries in 11 conductors, 25 Å of each crystal in the slab changed the resistance by at most 0.5%. Relaxing a region about 10 Å thicker around each of those boundaries changed its resistance by at most 2%. As a second code, SIESTA with TBtrans repeated 200 of our smaller ordered boundaries in PBEsol, on the same structures and by the same formula. Of those, 95 had a guest, and 183 were drawn at random. It gave no result on 2 more. Our DFT code's whole resistance differed from SIESTA's by a median 1.3%, and by at most 20%. In seven null tests, in which the guest was the host's own atom in a shaken supercell, the resistance came within 1.5% of the clean boundary's, and our margin for a real change is twice that. Without the refined run, what the guests add in the main method moved by a median 0.2% of the clean boundary's resistance, and by at most 3%, in 51 cells of 19 cases. A null test at copper's coherent twin was then 3.6% off, so without that run the margin is 7% at a boundary that reflects under a tenth.", "lab_check": "We found no usable measurement of what a known amount of an impurity adds to a boundary's resistance. On elemental metals' clean boundaries this method missed its lab check, as in earlier studies, since real polycrystals resisted up to several times as much.", "the_dilute_site": {"about": "In r²SCAN, PBEsol and RPBE, on r²SCAN's structures, scaled to each method's lattice, at a fixed length and at 0 K. A negative energy favours the boundary over the guest's lowest site in the bulk. In 20 tests, twice the area moved such an energy by about 0.04 eV on average (3 to 6% of the mean size), and by 0.2 eV at most. The lab check above isn't of these energies.", "sort": "in place of Rh", "distance_from_the_boundary's_plane_A": 2.62, "segregation_energy_eV": {"r²SCAN": -0.07, "PBEsol": -0.08, "RPBE": -0.07}}, "by_coverage": [{"guests_per_nm2": 1.24, "guests'_spacing_along_their_rows_and_between_those_A": [8.5, 9.5], "doubts": ["Some of these results are doubtful; see the notes after them."], "results": {"r²SCAN": {"specific_resistance_fOhm_m2": 0.369, "conductance_per_fOhm_m2": 1.261, "perfect_crystal's_ballistic_conductance_per_fOhm_m2": 2.36, "percent_of_channels_reflected": 46.5, "program's_estimate_of_the_k_sum's_error_in_the_conductance_percent": 0.8}, "PBEsol": {"specific_resistance_fOhm_m2": 0.377, "conductance_per_fOhm_m2": 1.243, "perfect_crystal's_ballistic_conductance_per_fOhm_m2": 2.34, "percent_of_channels_reflected": 46.9, "program's_estimate_of_the_k_sum's_error_in_the_conductance_percent": 0.7}, "LAK": {"specific_resistance_fOhm_m2": 0.361, "conductance_per_fOhm_m2": 1.278, "perfect_crystal's_ballistic_conductance_per_fOhm_m2": 2.37, "percent_of_channels_reflected": 46.2, "program's_estimate_of_the_k_sum's_error_in_the_conductance_percent": 0.7}}, "clean_boundary's_specific_resistance_fOhm_m2": {"r²SCAN": 0.309, "PBEsol": 0.317, "LAK": 0.302}, "added_resistance_fOhm_m2": {"r²SCAN": 0.06, "PBEsol": 0.06, "LAK": 0.059}, "added_as_percent_of_the_clean": {"r²SCAN": 19, "PBEsol": 19, "LAK": 20}, "agreement": "All 3 methods with a value have it raise the resistance, by 19% to 20%.", "in_r²SCAN": {"guest's_neighbours_within_1.25_times_its_shortest_bonds_A": {"Rh": [2.56, 2.56, 2.66, 2.66, 2.66, 2.71, 2.71, 2.71, 2.73, 2.73, 2.75, 2.81]}, "widening_over_the_clean_boundary_A": 0.0, "grains'_slide_from_the_start_A": 0.03, "largest_change_in_a_distance_under_3.5_A_from_the_start_A": 0.02, "guest's_Bader_charge_e": 1.55}, "notes_on_the_results": {"doubts": ["In r²SCAN and PBEsol and LAK this cell or the clean one lacks the second, refined self-consistent run, so their difference is less sure.", "In the transmission's longer slab r²SCAN leaves a force of 0.11 eV/Å on a relaxed atom."]}}, {"guests_per_nm2": 3.1, "guests'_spacing_along_their_rows_and_between_those_A": [4.7, 6.9], "doubts": ["Some of these results are doubtful; see the notes after them."], "results": {"r²SCAN": {"specific_resistance_fOhm_m2": 0.476, "conductance_per_fOhm_m2": 1.111, "perfect_crystal's_ballistic_conductance_per_fOhm_m2": 2.36, "percent_of_channels_reflected": 52.8, "program's_estimate_of_the_k_sum's_error_in_the_conductance_percent": 0.8}, "PBEsol": {"specific_resistance_fOhm_m2": 0.484, "conductance_per_fOhm_m2": 1.098, "perfect_crystal's_ballistic_conductance_per_fOhm_m2": 2.34, "percent_of_channels_reflected": 53.1, "program's_estimate_of_the_k_sum's_error_in_the_conductance_percent": 0.8}, "LAK": {"specific_resistance_fOhm_m2": 0.467, "conductance_per_fOhm_m2": 1.125, "perfect_crystal's_ballistic_conductance_per_fOhm_m2": 2.37, "percent_of_channels_reflected": 52.6, "program's_estimate_of_the_k_sum's_error_in_the_conductance_percent": 0.8}}, "clean_boundary's_specific_resistance_fOhm_m2": {"r²SCAN": 0.309, "PBEsol": 0.317, "LAK": 0.302}, "added_resistance_fOhm_m2": {"r²SCAN": 0.167, "PBEsol": 0.166, "LAK": 0.166}, "added_as_percent_of_the_clean": {"r²SCAN": 54, "PBEsol": 52, "LAK": 55}, "agreement": "All 3 methods with a value have it raise the resistance, by 52% to 55%.", "in_r²SCAN": {"guest's_neighbours_within_1.25_times_its_shortest_bonds_A": {"Rh": [2.55, 2.56, 2.63, 2.66, 2.68, 2.71, 2.72, 2.72, 2.73, 2.74, 2.75, 2.81]}, "widening_over_the_clean_boundary_A": 0.01, "grains'_slide_from_the_start_A": 0.02, "largest_change_in_a_distance_under_3.5_A_from_the_start_A": 0.05, "guest's_Bader_charge_e": 1.55}, "notes_on_the_results": {"doubts": ["In r²SCAN and PBEsol and LAK this cell or the clean one lacks the second, refined self-consistent run, so their difference is less sure.", "In the transmission's longer slab r²SCAN leaves a force of 0.12 eV/Å on a relaxed atom."]}}, {"guests_per_nm2": 6.19, "guests'_spacing_along_their_rows_and_between_those_A": [3.8, 4.3], "doubts": ["Some of these results are doubtful; see the notes after them."], "results": {"r²SCAN": {"specific_resistance_fOhm_m2": 0.818, "conductance_per_fOhm_m2": 0.8052, "perfect_crystal's_ballistic_conductance_per_fOhm_m2": 2.36, "percent_of_channels_reflected": 65.8, "program's_estimate_of_the_k_sum's_error_in_the_conductance_percent": 0.8}, "PBEsol": {"specific_resistance_fOhm_m2": 0.803, "conductance_per_fOhm_m2": 0.8128, "perfect_crystal's_ballistic_conductance_per_fOhm_m2": 2.34, "percent_of_channels_reflected": 65.3, "program's_estimate_of_the_k_sum's_error_in_the_conductance_percent": 0.8}, "LAK": {"specific_resistance_fOhm_m2": 0.835, "conductance_per_fOhm_m2": 0.7957, "perfect_crystal's_ballistic_conductance_per_fOhm_m2": 2.37, "percent_of_channels_reflected": 66.5, "program's_estimate_of_the_k_sum's_error_in_the_conductance_percent": 0.8}}, "clean_boundary's_specific_resistance_fOhm_m2": {"r²SCAN": 0.309, "PBEsol": 0.317, "LAK": 0.302}, "added_resistance_fOhm_m2": {"r²SCAN": 0.509, "PBEsol": 0.486, "LAK": 0.534}, "added_as_percent_of_the_clean": {"r²SCAN": 165, "PBEsol": 153, "LAK": 177}, "agreement": "All 3 methods with a value have it raise the resistance, by 153% to 177%.", "in_r²SCAN": {"guest's_neighbours_within_1.25_times_its_shortest_bonds_A": {"Rh": [2.55, 2.55, 2.66, 2.66, 2.66, 2.71, 2.72, 2.73, 2.74, 2.76, 2.76, 2.79]}, "widening_over_the_clean_boundary_A": 0.01, "grains'_slide_from_the_start_A": 0.05, "largest_change_in_a_distance_under_3.5_A_from_the_start_A": 0.06, "guest's_Bader_charge_e": 1.54}, "notes_on_the_results": {"doubts": ["In r²SCAN and PBEsol and LAK this cell or the clean one lacks the second, refined self-consistent run, so their difference is less sure.", "In the transmission's longer slab r²SCAN leaves a force of 0.12 eV/Å on a relaxed atom."]}}], "the_boundary": {"about": "In r²SCAN, for the clean boundary in the periodic bicrystal. A bond joins atoms within 3.24 Å. An atom is disturbed if its neighbours lie, as a root mean square, over a tenth of the shortest bond from their places in either grain.", "lattice_constants_A": [3.801, 3.801, 3.801], "energy_J_m2": 1.457, "excess_volume_A3_per_A2": 0.38, "repeat's_area_A2": 16.1, "the_boundary's_plane_is": "no mirror or glide plane", "disturbed_atoms_per_nm2": 31.0, "net_bonds_missing_per_nm2": 18.6, "shortest_distances_A": {"bicrystal": {"Rh–Rh": 2.37}, "bulk": {"Rh–Rh": 2.69}}}, "structure_at_6.19_guests_per_nm2": {"guest's_place_among_the_atoms_between_counted_from_0": 14, "repeat_in_the_plane_A": [[3.8006, 0.0, 0.0], [-1.9003, 4.2492, 0.0]], "lower_crystal": {"fills_the_heights_below_A": 3.12, "vectors_A": [[-3.8006, 0.0, 0.0], [-1.9003, -4.2492, 0.0], [-1.9003, -1.6997, 0.8498]], "atoms_A": [["Rh", 0.949, 3.441, 6.944]]}, "atoms_between_A": [["Rh", 0.949, 1.745, 3.544], ["Rh", 2.849, 0.039, 4.392], ["Rh", -0.951, 2.583, 5.24], ["Rh", 0.949, 0.884, 6.1], ["Rh", 0.949, 3.435, 6.916], ["Rh", 2.849, 1.73, 7.792], ["Rh", 0.949, 0.033, 8.66], ["Rh", 0.949, 2.601, 9.448], ["Rh", 2.849, 0.861, 10.357], ["Rh", -0.951, 3.402, 11.254], ["Rh", 0.949, 1.696, 11.887], ["Rh", 0.949, 4.218, 13.066], ["Rh", 0.949, 1.602, 14.283], ["Rh", -0.951, 3.349, 14.883], ["Ti", 2.849, 0.744, 15.747], ["Rh", 0.949, 2.509, 16.7], ["Rh", -0.951, 4.172, 17.504], ["Rh", 2.85, 1.614, 18.337], ["Rh", 0.949, 3.31, 19.249], ["Rh", 0.949, 0.773, 20.062], ["Rh", -0.951, 2.483, 20.923], ["Rh", 0.949, 4.185, 21.774], ["Rh", 0.949, 1.639, 22.627]], "upper_crystal": {"fills_the_heights_above_A": 23.043, "vectors_A": [[3.8006, 0.0, 0.0], [1.9003, 4.2492, 0.0], [1.9003, 1.6997, 0.8498]], "atoms_A": [["Rh", 0.949, 0.779, 20.069]]}}, "run_times": ["r²SCAN relaxation between two leads, in our DFT code, 2 runs (39 atoms): 35 to 168 s each on 16 vCPUs (AMD EPYC).", "r²SCAN relaxation of a bicrystal and its third vector, in our DFT code (150 atoms): 217 s on 32 vCPUs (AMD EPYC).", "r²SCAN relaxation of a bicrystal and its third vector, in our DFT code (150 atoms): 17 s on one H200.", "r²SCAN relaxation between two leads, in our DFT code (195 atoms): 31 s on one H100.", "r²SCAN transmission in our DFT code, 2 runs (118 to 295 atoms): 84 to 289 s each on one H100.", "PBEsol transmission in our DFT code, 2 runs (118 to 295 atoms): 76 to 259 s each on one H100.", "LAK transmission in our DFT code, 2 runs (118 to 295 atoms): 93 to 443 s each on one H100.", "r²SCAN transmission in our DFT code, 2 runs (59 atoms): 372 to 495 s each on 16 vCPUs (AMD EPYC).", "PBEsol transmission in our DFT code, 2 runs (59 atoms): 280 to 481 s each on 16 vCPUs (AMD EPYC).", "LAK transmission in our DFT code, 2 runs (59 atoms): 400 to 629 s each on 16 vCPUs (AMD EPYC).", "r²SCAN relaxation of a bicrystal and its third vector, in our DFT code, 4 runs (30 to 60 atoms): 33 to 123 s each on 16 vCPUs (AMD EPYC).", "r²SCAN relaxation between two leads, in our DFT code (78 atoms): 310 s on 32 vCPUs (Intel Xeon)."]}